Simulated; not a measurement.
{"formula": "Mn3O5F", "space_group": "P2/m", "property": "Bader charges", "method": {"name": "r²SCAN+U (U = 1.7 eV on Mn), with Bader's analysis of the density", "program": "our DFT code", "known_error": "In our tests on over 100 crystals, our DFT code's and VASP's mean charges of an element differed by 0.01 e in the median, and by about 0.3 e at most, in perchlorates, where our DFT code's match a calculation with all the electrons."}, "notes": ["Sites are numbered by element in the order of the structure's list, and are given only where an element's atoms differ by 0.05 e or more.", "A Bader charge is not an oxidation state: in a salt it's usually smaller, and in an alloy it also counts how the atoms share the space.", "Our own script averages the atoms' charges, and gives any maximum of the density on a bond between two like atoms of a non-metal or metalloid to those atoms.", "Electrons between the atoms, as in an electride, count as an atom's unless the density has a maximum there.", "The remaining notes are on the crystal's structure and ground state.", "r²SCAN+U can choose the wrong magnetic order, or give one to a crystal that really has none."], "caution": "The crystal's structure or ground state is in some doubt; see the notes after the results.", "structure": {"cell": {"a": 4.465, "b": 2.96, "c": 13.408, "beta": 92.03}, "sites": [["Mn", "1a", 0, 0, 0], ["Mn", "1h", 0.5, 0.5, 0.5], ["Mn", "2m", 0.02, 0, 0.6601], ["Mn", "2n", 0.479, 0.5, 0.8402], ["O", "2m", 0.2975, 0, 0.7703], ["O", "2m", 0.3127, 0, 0.1007], ["O", "2m", 0.3043, 0, 0.4345], ["O", "2n", 0.1866, 0.5, 0.9353], ["O", "2n", 0.2016, 0.5, 0.6012], ["F", "2n", 0.206, 0.5, 0.2661]], "relaxed_in": "r²SCAN+U (U = 1.7 eV on Mn)", "starting_structure": "a calculated one from the Materials Project"}, "values": {"mean_charges_e": {"Mn": 2.0, "O": -1.05, "F": -0.74}, "charges_of_unlike_sites_e": {"Mn1": 2.02, "Mn2": 2.02, "Mn3": 1.97, "Mn4": 2.03}, "mean_basin_volumes_Å3": {"Mn": 7.0, "O": 11.3, "F": 11.0}}, "ground_state": {"method": "r²SCAN+U", "program": "our DFT code", "energy_above_hull_meV_per_atom": 38, "magnetic_order": "ferromagnetic"}, "notes_on_the_results": {"notes": ["The remaining notes are on the crystal's structure and ground state.", "The crystal comes out as a metal with its U, which suits insulators: a U favours moments, and an order of charges or orbitals that would open a gap can be missed."]}, "run_times": {"this_property": ["Our DFT code, r²SCAN+U single point with Bader charges (18 atoms, 486 k-points, spin-polarised): 73 s on 16 vCPUs (AMD EPYC)."]}}